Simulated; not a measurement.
{"step": "CH3C(CH3)CH3* → CH3C(CH2)CH3* + H*", "face": "tetragonal WSi₂(112)", "about": "Part of a network of reactions for the thermal atomic layer deposition of WSi2 on itself. The slab was cut from the crystal at rev-vdW-DF2's lattice (a = 3.226, c = 7.858 Å), and is 8.4 Å thick, with its lowest 57% of atoms held and Si outermost. In rev-vdW-DF2 it had the lowest surface energy of 19 endings of 9 low-index faces that aren't polar, each in its smallest cell, at chemical potentials midway between those of the film's equilibria with its two neighbouring solids. In rev-vdW-DF2's tests of this slab with Cl, CO and an adatom, a finer k-mesh than the energies' moved an energy of adsorption by up to 0.005 eV (0.3%), a wider cell (where the site was the same) by 0.04 eV (2.4%), and more held layers by 0.09 eV (5.5%), where the percentages are of those energies' mean size. Its outer atoms shift off their symmetric places, in patterns that lie within 0.02 eV a cell of one another. The film is taken to be this form of the crystal, though it may grow in another, or be amorphous.", "method": "Plane-wave PAW DFT in our DFT code. rev-vdW-DF2 made the structures and vibrations, from starts that learned potentials proposed, and r²SCAN+rVV10, optB88-vdW and RPBE are single points on those structures. optB88-vdW is close kin to rev-vdW-DF2, so their agreement shows little, and RPBE has no dispersion, so it binds large fragments too weakly. A star marks what is adsorbed. Each fragment is alone in its cell on a clean face, where a film that grows is crowded and rough. Energies are electronic, with no zero-point energy unless they say so. The slab is W24Si60, with its lowest 48 atoms held, in a cell of 1.24 nm² by 25 Å, with a dipole correction. Its k-mesh is 2×2 shifted for structures and 3×3 for energies, which are extrapolated from a Gaussian smearing of 0.2 eV. Each energy had a search for lower electronic states. rev-vdW-DF2's also tested for a magnet, and the other methods have spin only where it found one. Wavenumbers are with the slab held still, so by the reduced mass the stretch of a bond to one of its atoms is too low, by up to about half where that atom is much the lighter. Reactants and products are each at their lowest found, and apart, from runs that aren't among those timed here. Atoms count as bonded within 1.22 times the sum of their covalent radii plus 0.1 Å, and hollows of different stacking aren't told apart.", "search": "The learned potential PET-MAD began 18 scans and 40 guesses with the bonds half made, and refined the lowest, which it also tried at 24 other places. Another learned potential climbed from 32 copies of the lowest tops. DFT tried 3 of the lowest paths, and a lower one may exist. Moves between sites and conformers are taken to be faster than the step. One calculator jumped between all these structures, which is the likely cause of any warning on its trajectory's energy.", "known_errors": ["Against 15 barriers of small molecules on Ru, Rh, Ir and NiAl, derived from measurements (three are those of functionals that match molecular beams, one of them RPBE), the mean absolute error was 0.41 eV (46% of the mean size) in rev-vdW-DF2, 0.50 (55%) in r²SCAN+rVV10, 0.35 (39%) in optB88-vdW and 0.16 (18%) in RPBE. On average rev-vdW-DF2 put the 7 from the gas 0.56 eV (77%) too low, the 5 splittings on the surface 0.29 eV (31%) too low and the 3 recombinations 0.28 eV (22%) too high. In rev-vdW-DF2, 29 differences between them of over 0.2 eV (0.87 on average) were 58% off, and 86% had the right sign. So rev-vdW-DF2 missed our pass mark (0.2 eV and 25%, with differences under 50% off and 85% right in sign). RPBE met it. Trends between faces are barely tested. No measured case had a halogen, a precursor or a large ligand, or was on Mo or a silicide.", "A random 162 steps were searched again on PET-MAD alone, about three times as hard and from another seed. In rev-vdW-DF2 its top was over 0.1 eV lower (about 14% of a typical barrier) in 24, and that much higher in 11. Only 10 of the lower ones were converged saddles that lead to the products, and those were at most 0.5 eV lower.", "As a test of the program alone, VASP made r²SCAN+rVV10 single points on the same structures for 1099 steps of smaller fragments without spin. Its barriers differed from our DFT code's by a mean 0.004 eV (0.6% of their mean size), and by at most 0.03."], "outcome": "The top is a saddle that was converged on DFT's forces, with a negative curvature along its mode. DFT relaxations from its two sides gave the structures before and after it. Those could stop at 0.05 eV/Å, so either may be a shelf and no true minimum.", "top_above_the_reactants_eV": {"rev-vdW-DF2": 1.76, "r²SCAN+rVV10": 1.85, "optB88-vdW": 1.87, "RPBE": 1.98, "range": "0.22 eV, 12% of their mean size (0.11 eV without RPBE)"}, "reaction_energy_eV": {"rev-vdW-DF2": 0.25, "r²SCAN+rVV10": 0.17, "optB88-vdW": 0.28, "RPBE": 0.34, "range": "0.17 eV, 65% of their mean size (0.11 eV without RPBE)", "signs": "agree"}, "rates": {"about": "By transition-state theory, at kT/h over the highest in free energy of the top and the two sides, with no tunnelling, diffusion or count of equivalent paths. Where two fragments meet, a constant is per site, and is to be multiplied by both coverages. The adsorbate's atoms vibrate harmonically on a rigid slab, with imaginary modes and those under 50 cm⁻¹ raised to that, which understates the entropy of what is loosely bound.", "°C": [200, 300, 400], "forward": {"rev-vdW-DF2_zero_point_change_to_the_top_eV": -0.16, "rev-vdW-DF2_prefactor_over_the_top_at_300_°C_per_s": "1.5e+12", "log10_rate_constant_per_s": {"rev-vdW-DF2": [-5.0, -2.0, 0.2], "r²SCAN+rVV10": [-5.9, -2.7, -0.5], "optB88-vdW": [-6.1, -2.9, -0.6], "RPBE": [-7.3, -3.9, -1.5], "range": [2.3, 1.9, 1.7], "range_without_RPBE": [1.1, 0.9, 0.8]}}, "backward": {"rev-vdW-DF2_zero_point_change_to_the_top_eV": -0.05, "rev-vdW-DF2_prefactor_over_the_top_at_300_°C_per_s": "9.5e+12", "log10_rate_constant_per_s": {"rev-vdW-DF2": [-2.7, 0.1, 2.1], "r²SCAN+rVV10": [-4.5, -1.4, 0.8], "optB88-vdW": [-3.5, -0.6, 1.5], "RPBE": [-4.1, -1.1, 1.0], "range": [1.8, 1.5, 1.3], "range_without_RPBE": [1.8, 1.5, 1.3]}}}, "in_rev-vdW-DF2": {"apart": {"CH3C(CH3)CH3*": "C to 1 Si", "CH3C(CH2)CH3*": "C to 1 Si (×2)", "H*": "H to 1 Si"}, "along_the_path": {"before": {"eV_against_the_top_on_the_structures_mesh": -1.79, "parting_C6–H8_Å": 1.1, "bonded": "C to 1 Si"}, "top": {"eV_against_the_top_on_the_structures_mesh": 0.0, "parting_C6–H8_Å": 1.65, "bonded": "C to 1 Si; C to 1 W; H to 1 W"}, "after": {"eV_against_the_top_on_the_structures_mesh": -0.25, "parting_C6–H8_Å": 2.29, "bonded": "C to 1 Si; C to 1 Si and 1 W; H to 1 Si and 1 W"}}, "at_the_top": {"bonds_to_the_slab_Å": {"C5–Si(s)": [1.91], "C6–W(s)": [2.56], "H8–W(s)": [1.82]}, "own_bonds_Å": {"C1–C5": 1.53, "C5–C6": 1.53, "C5–C10": 1.53}, "bader_charge_e": -0.95, "bader_charges_e": {"C1": 0.02, "C5": -0.57, "C6": -0.22, "C10": 0.01}, "work_function_eV": {"clean": 4.63, "with_it": 4.28}, "d_band_centre_of_the_bonded_atoms_when_clean_eV": -0.31, "largest_move_of_a_slab_atom_Å": 0.48, "wavenumbers_cm-1": "911i 79 116 121 219 231 251 286 329 383 418 535 648 740 821 932 934 977 1021 1060 1125 1177 1191 1344 1360 1381 1419 1428 1441 1443 1658 2893 2903 2908 2966 2971 2989 2991 2996", "structure_Å": "C1 0.00 0.00 2.78; H2 -0.96 -0.50 2.98; H3 0.69 -0.75 2.36; H4 0.41 0.34 3.74; C5 -0.19 1.19 1.84; C6 1.14 1.83 1.42; H7 1.95 1.08 1.43; H8 0.69 3.07 0.44; H9 1.46 2.67 2.06; C10 -1.14 2.22 2.45; H11 -1.28 3.10 1.80; H12 -2.14 1.79 2.64; H13 -0.73 2.57 3.41; Si(s) -0.68 0.78 0.04; W(s) 1.16 2.24 -1.11"}}, "run_times": ["a search for a fragment's poses with the learned potential PET-MAD (97 atoms): 612 s on 16 vCPUs (AMD EPYC).", "a search for a step's saddles with the learned potential PET-MAD (97 atoms): 672 s on 16 vCPUs (AMD EPYC).", "rev-vdW-DF2 search for a saddle and its ends in our DFT code, with the learned potential PET-MAD choosing the steps (97 atoms): 904 s on 16 vCPUs (AMD EPYC).", "rev-vdW-DF2 relaxation of a slab in our DFT code (84 atoms): 26 s on 16 vCPUs (AMD EPYC).", "rev-vdW-DF2 single point on a slab in our DFT code, with a search for lower electronic states, 3 runs (84 to 97 atoms): 16 to 325 s each on 16 vCPUs (AMD EPYC).", "r²SCAN+rVV10 single point on a slab in our DFT code, with a search for lower electronic states, 2 runs (84 to 97 atoms): 82 to 381 s each on 16 vCPUs (AMD EPYC, Intel Xeon).", "optB88-vdW single point on a slab in our DFT code, with a search for lower electronic states, 2 runs (84 to 97 atoms): 29 to 57 s each on 16 vCPUs (AMD EPYC).", "RPBE single point on a slab in our DFT code, with a search for lower electronic states, 2 runs (84 to 97 atoms): 19 to 69 s each on 16 vCPUs (AMD EPYC, Intel Xeon).", "searches for saddles and their ends with a learned potential, and not DFT (97 atoms): 21 s on one shared H100.", "rev-vdW-DF2 force constants of an adsorbate by finite differences in our DFT code, 3 runs (97 atoms): 352 to 1,229 s each on 16 vCPUs (AMD EPYC, Intel Xeon)."]}